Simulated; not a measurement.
{"formula": "CsAs2Se3", "space_group": "Pnma", "property": "effective masses", "method": {"name": "r²SCAN+rVV10 without spin–orbit coupling or phonons, as the bare bands' conductivity masses, averaged over each edge's carriers at 300 K", "program": "The DFT code and BoltzTraP2 26.3.1", "known_error": "In our tests against HSE06 with spin–orbit coupling, r²SCAN's mean masses were 8% off for the electrons of 12 semiconductors and 13% off for the holes of nine, which were mostly too light."}, "notes": ["A carrier's mass is the harmonic mean over directions.", "The distance to the next band is the least at one k-point, among the states within 0.1 eV of the edge.", "Spin–orbit coupling splits a degenerate valence top, and can make the holes' density-of-states mass lighter.", "Coordinates of k are in the reciprocal axes of the conventional cell.", "The remaining notes are on the crystal's structure and ground state.", "The gap in r²SCAN+rVV10 is typically 20 to 30% too narrow, by our tests."], "values": {"electron_mass_mₑ": 0.58, "electron_masses_by_direction_mₑ": {"along b": 0.41, "along c": 0.66, "along a": 0.79}, "electron_density_of_states_mass_mₑ": 0.59, "effective_density_of_conduction_states_at_300_K_per_cm3": 1.1e+19, "conduction_bottom_at": "Γ", "distance_to_the_next_conduction_band_eV": 0.0, "hole_mass_mₑ": 1.5, "hole_masses_by_direction_mₑ": {"along a": 0.79, "along c": 1.8, "along b": 4.2}, "hole_density_of_states_mass_mₑ": 3.8, "effective_density_of_valence_states_at_300_K_per_cm3": 1.9e+20, "valence_top_at": "zone-boundary point k = (0.5, 0, 0)", "distance_to_the_next_valence_band_eV": 0.0}, "structure": {"cell": {"a": 14.734, "b": 7.474, "c": 13.357}, "sites": [["Cs", "4c", 0.0808, 0.25, 0.0964], ["Cs", "4c", 0.4061, 0.25, 0.0886], ["As", "4c", 0.2896, 0.25, 0.434], ["As", "4c", 0.4852, 0.25, 0.7785], ["As", "8d", 0.2439, 0.5812, 0.2275], ["Se", "4c", 0.0945, 0.25, 0.5936], ["Se", "4c", 0.3918, 0.25, 0.57], ["Se", "8d", 0.1151, 0.5117, 0.3372], ["Se", "8d", 0.1396, 0.0085, 0.8545]], "relaxed_in": "r²SCAN+rVV10", "starting_structure": "a calculated one from the Materials Project"}, "ground_state": {"method": "r²SCAN+rVV10", "program": "dft", "energy_above_hull_meV_per_atom": 0, "magnetic_order": "none"}, "notes_on_the_results": {"notes": ["Two bands meet at the valence top, to within 5 meV."]}, "run_times": {"this_property": ["r²SCAN+rVV10 single point with band energies, 7 runs (48 atoms, 12 k-points): from 43 s (bands at 1 k-point) to 17 min (bands at 320 k-points) on 16 vCPUs, summing to 49 min.", "BoltzTraP2, band interpolation and Boltzmann transport (48 atoms, 18 bands, 605 irreducible k-points): 12 s on 4 vCPUs (AMD EPYC).", "Together these used 13 vCPU-hours."]}}